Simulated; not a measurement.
{"material": "Cu(001) on WO₃(010) (monoclinic tungsten trioxide structure)", "family": "metal films on oxides and halides", "design": {"metal": "Cu(001)", "substrate": "WO3(010)"}, "interface": "Cu(001) on WO₃(010) (monoclinic tungsten trioxide structure)", "metal_structure": "fcc", "model": "A clean film on a clean face, at 0 K. It is strained to a common cell with at least six of its atoms to a layer, and never to a smaller one or a multiple of that, even where the two lattices match, so it usually meets the face at many different sites. The work of adhesion is the work to part them, or twice the metal's surface energy if that is less. The contact angle follows from it by the Young–Dupré equation.", "method": "r²SCAN+rVV10 with PAW at 450 eV, in the DFT code. The learned potential PET-MAD searched for the face's reconstruction and the film's placing, and DFT relaxed the lowest that it found, with the ceramic's lower half held and the film's outer layers rigid. There is no dipole correction. Each material's crystal and surface energy, and an insulator's band edges, were calculated once beforehand, and aren't among this design's timed runs.", "check_against_measurements": {"summary": "The work of adhesion was compared with published wetting, mostly read at second hand (Harding 1970, Ogino 1973, Li 1992, Gladkikh 2015, and others). Nearly all is of liquid drops, whose works were divided by 0.78, the median ratio of the liquids' measured tensions to the calculated surface energies. On 46 pairs, changes were 0.73 J/m² off, against 0.84 for predicting none, but changes of substrate alone were no better than predicting none, and Fe, Co and Ni on silica came out about 1 J/m² too low. So the least change is supported only for a change of metal. A single contact angle, fitted to all pairs, does better, at 0.60. Pairs that reacted in the laboratory were left out, though some are allowed here, such as Ti on MgO. The angle was not scored, and the height and the barrier are unchecked. Three pairs that were found later, on Y₂O₃ and BaTiO₃, were missed by 0.4 to 0.6 J/m², and leave those figures nearly as they are. Only 16 of the listed crystals were compared, so the rest are unchecked, as are films of Sb, Bi and compounds.", "properties": {"work of adhesion": {"bar": "missed, with an error in a change of 0.73 J/m² where at most 0.45 was allowed, and 73% of signs right where 80% were needed", "least_change_taken_as_resolved": "0.8 J/m²"}}, "failed": {"a work of adhesion's change between two substrates": "an error in a change of 0.68 J/m², against a bar of 0.45 and 0.60 for predicting no change"}}, "warnings": ["A barrier below about 1 eV may be no barrier at all, since r²SCAN's Fermi level stops near its own conduction edge, which lies up to 0.8 eV below HSE06's.", "There is no Hubbard U, and no spin unless the metal is a magnet, so electrons that pass to the oxide's cations are poorly described."], "work_of_adhesion_J_per_m2": 0.85, "work_to_part_J_per_m2": 0.85, "work_to_part_before_sides_relax_J_per_m2": 1.29, "work_to_part_by_PET_MAD_J_per_m2": 0.61, "given_back_as_sides_relax_J_per_m2": {"film": 0.02, "ceramic": 0.42}, "contact_angle_degrees": 126, "metal_surface_energy_J_per_m2": 2.02, "ceramic_surface_energy_mean_of_both_faces_J_per_m2": 0.78, "first_layer_above_highest_ceramic_atom_angstrom": 1.49, "first_layer_to_nearest_ceramic_atom": {"Cu–O": {"least_angstrom": 1.98, "mean_angstrom": 2.65, "film_atoms": 9, "film_atoms_near_the_least": 4, "near_means_within_angstrom": 0.35}, "Cu–W": {"least_angstrom": 3.39, "mean_angstrom": 3.77, "film_atoms": 9, "film_atoms_near_the_least": 4, "near_means_within_angstrom": 0.35}}, "in_the_top_angstrom_of_a_cell_of_the_bare_face": "2 O", "area_angstrom2": 55.4, "film_principal_strains": [0.0118, -0.04], "angle_as_laid_between_film_shortest_in_plane_bond_and_face_shortest_repeat_degrees": 0.0, "k_mesh": [4, 4, 1], "electron_barrier_with_HSE06_edges_eV": 0.03, "ceramic_HSE06_gap_on_its_mesh_eV": 3.1, "barrier_range_over_the_middle_atoms_eV": 0.49, "barrier_definition": "The bulk's HSE06 conduction edge, lined up on the electrostatic potential at the slab's middle atoms, less the slab's r²SCAN+rVV10 Fermi level. The range is the span of those atoms' line-ups. That span is between single sites of a thin, relaxed slab, and isn't the mean's error. In 173 test designs the innermost atoms alone moved the mean by at most about 0.25 eV.", "bulk_HSE06_and_r2SCAN_edges_seconds_on_16_CPUs": 1172, "crystals": ["WO₃ is indexed in P21/c, with a = 7.277 Å, b = 7.432 Å, c = 10.402 Å, β = 132.9°, as DFT relaxed it. It started from the Crystallography Open Database's entry 2106382, which PET-MAD relaxed first."], "structure_relaxed_by_PET_MAD": {"cell_angstrom": [[-4.955, 5.329, 0.0], [-5.446, -5.329, 0.0], [0.0, 0.0, 33.725]], "elements": ["O", "O", "O", "O", "O", "W", "O", "W", "W", "O", "W", "O", "O", "O", "O", "O", "O", "O", "O", "O", "O", "W", "O", "W", "W", "O", "W", "O", "O", "O", "O", "O", "O", "O", "O", "O", "O", "W", "O", "W", "W", "O", "W", "O", "O", "O", "O", "O", "O", "O", "O", "O", "O", "W", "O", "W", "W", "O", "W", "O", "O", "O", "O", "O", "Cu", "Cu", "Cu", "Cu", "Cu", "Cu", "Cu", "Cu", "Cu", "Cu", "Cu", "Cu", "Cu", "Cu", "Cu", "Cu", "Cu", "Cu", "Cu", "Cu", "Cu", "Cu", "Cu", "Cu", "Cu", "Cu", "Cu", "Cu", "Cu", "Cu", "Cu", "Cu", "Cu", "Cu", "Cu", "Cu"], "positions_angstrom": [[-7.886, 0.267, 5.506], [-4.631, 2.788, 5.5], [-6.612, -3.973, 7.449], [-1.372, -1.205, 7.168], [-6.393, -1.299, 7.172], [-2.588, -0.074, 7.977], [-6.269, 1.454, 7.33], [-5.461, -2.696, 7.947], [-4.825, 2.874, 7.171], [-3.939, -1.248, 7.955], [-7.607, 0.231, 7.167], [-3.675, 1.396, 7.634], [-3.988, -3.794, 7.674], [-9.043, -1.163, 7.599], [-5.77, -2.612, 9.642], [-2.152, -0.018, 9.65], [-7.35, 0.025, 9.49], [-5.255, 2.887, 9.48], [-4.104, -1.154, 11.272], [-3.635, 1.543, 11.218], [-3.922, -3.795, 11.185], [-2.76, -0.066, 11.748], [-9.214, -1.071, 11.279], [-5.391, -2.744, 11.793], [-4.925, 2.899, 11.188], [-6.543, -4.106, 11.836], [-7.568, 0.192, 11.204], [-6.404, 3.903, 11.801], [-6.691, -1.37, 11.801], [-6.222, 1.307, 11.624], [-4.888, -2.607, 13.429], [-2.996, 0.11, 13.436], [-8.197, 0.11, 13.567], [-4.643, 2.722, 13.574], [-6.482, -4.053, 15.314], [-1.534, -1.389, 15.155], [-6.663, -1.473, 15.161], [-2.416, 0.194, 15.65], [-6.306, 1.203, 15.185], [-5.158, -2.465, 15.679], [-5.176, 2.588, 15.192], [-4.044, -1.087, 15.661], [-7.955, -0.099, 15.24], [-3.7, 1.522, 15.806], [-3.881, -3.81, 15.781], [-9.315, -1.171, 15.73], [-5.496, -2.462, 17.457], [-2.197, -0.004, 17.432], [-7.3, -0.113, 17.342], [-5.606, 2.755, 17.348], [-3.865, -1.176, 19.23], [-3.752, 1.521, 19.074], [-8.859, 1.405, 19.119], [-2.407, 0.234, 19.452], [-9.15, -1.256, 19.093], [-5.085, -2.476, 19.468], [-5.236, 2.639, 19.022], [-6.518, -3.891, 19.472], [-7.775, -0.098, 18.996], [-6.192, 4.05, 19.762], [-6.551, -1.236, 19.806], [-6.365, 1.344, 19.592], [-4.858, -2.708, 21.266], [-2.823, 0.332, 21.223], [-10.538, 1.46, 22.749], [-8.674, 3.234, 22.779], [-12.271, -0.37, 22.794], [-8.885, -0.325, 22.836], [-7.033, 1.443, 22.831], [-10.649, -2.127, 22.808], [-12.254, 3.229, 22.841], [-10.432, 4.971, 22.862], [-14.036, 1.401, 22.702], [-12.262, 1.434, 24.584], [-10.462, 3.212, 24.62], [-8.63, 4.971, 24.602], [-10.611, -0.312, 24.586], [-8.796, 1.458, 24.607], [-6.974, 3.224, 24.583], [-8.976, -2.146, 24.604], [-7.166, -0.335, 24.62], [-5.3, 1.432, 24.592], [-10.531, 1.439, 26.444], [-8.715, 3.215, 26.444], [-12.346, -0.337, 26.444], [-8.879, -0.337, 26.444], [-7.064, 1.439, 26.444], [-10.694, -2.113, 26.444], [-12.182, 3.215, 26.444], [-10.367, 4.992, 26.444], [-13.998, 1.439, 26.444], [-12.264, 1.439, 28.225], [-10.449, 3.215, 28.225], [-8.634, 4.992, 28.225], [-10.612, -0.337, 28.225], [-8.797, 1.439, 28.225], [-6.982, 3.215, 28.225], [-8.961, -2.113, 28.225], [-7.145, -0.337, 28.225], [-5.33, 1.439, 28.225]]}, "structure_relaxed_by_DFT": {"cell_angstrom": [[-4.955, 5.329, 0.0], [-5.446, -5.329, 0.0], [0.0, 0.0, 33.725]], "elements": ["O", "O", "O", "O", "O", "W", "O", "W", "W", "O", "W", "O", "O", "O", "O", "O", "O", "O", "O", "O", "O", "W", "O", "W", "W", "O", "W", "O", "O", "O", "O", "O", "O", "O", "O", "O", "O", "W", "O", "W", "W", "O", "W", "O", "O", "O", "O", "O", "O", "O", "O", "O", "O", "W", "O", "W", "W", "O", "W", "O", "O", "O", "O", "O", "Cu", "Cu", "Cu", "Cu", "Cu", "Cu", "Cu", "Cu", "Cu", "Cu", "Cu", "Cu", "Cu", "Cu", "Cu", "Cu", "Cu", "Cu", "Cu", "Cu", "Cu", "Cu", "Cu", "Cu", "Cu", "Cu", "Cu", "Cu", "Cu", "Cu", "Cu", "Cu", "Cu", "Cu", "Cu", "Cu"], "positions_angstrom": [[-7.886, 0.267, 5.506], [-4.631, 2.788, 5.5], [-6.612, -3.973, 7.449], [-1.372, -1.205, 7.168], [-6.393, -1.299, 7.172], [-2.588, -0.074, 7.977], [-6.269, 1.454, 7.33], [-5.461, -2.696, 7.947], [-4.825, 2.874, 7.171], [-3.939, -1.248, 7.955], [-7.607, 0.231, 7.167], [-3.675, 1.396, 7.634], [-3.988, -3.794, 7.674], [-9.043, -1.163, 7.599], [-5.77, -2.612, 9.642], [-2.152, -0.018, 9.65], [-7.35, 0.025, 9.49], [-5.255, 2.887, 9.48], [-4.104, -1.154, 11.272], [-3.635, 1.543, 11.218], [-3.922, -3.795, 11.185], [-2.76, -0.066, 11.748], [-9.214, -1.071, 11.279], [-5.391, -2.744, 11.793], [-4.925, 2.899, 11.188], [-6.543, -4.106, 11.836], [-7.568, 0.192, 11.204], [-6.404, 3.903, 11.801], [-6.691, -1.37, 11.801], [-6.222, 1.307, 11.624], [-4.888, -2.607, 13.429], [-2.996, 0.11, 13.436], [-8.197, 0.11, 13.567], [-4.643, 2.722, 13.574], [-6.496, -4.036, 15.315], [-1.506, -1.367, 15.135], [-6.65, -1.445, 15.143], [-2.41, 0.174, 15.689], [-6.318, 1.23, 15.21], [-5.194, -2.463, 15.724], [-5.144, 2.605, 15.207], [-4.032, -1.102, 15.686], [-7.943, -0.064, 15.246], [-3.697, 1.516, 15.813], [-3.911, -3.812, 15.795], [-9.3, -1.174, 15.714], [-5.564, -2.462, 17.471], [-2.168, -0.022, 17.443], [-7.343, -0.138, 17.354], [-5.554, 2.818, 17.345], [-3.903, -1.174, 19.208], [-3.743, 1.511, 19.03], [-8.869, 1.419, 19.113], [-2.448, 0.204, 19.494], [-9.163, -1.237, 19.174], [-5.12, -2.494, 19.513], [-5.19, 2.682, 19.021], [-6.523, -3.92, 19.521], [-7.752, -0.061, 19.027], [-6.251, 4.017, 19.785], [-6.565, -1.252, 19.838], [-6.341, 1.336, 19.531], [-4.841, -2.693, 21.284], [-2.886, 0.322, 21.235], [-10.52, 1.456, 22.75], [-8.649, 3.251, 22.77], [-12.262, -0.34, 22.788], [-8.876, -0.332, 22.789], [-7.033, 1.44, 22.782], [-10.67, -2.117, 22.78], [-12.226, 3.243, 22.809], [-10.413, 4.992, 22.829], [-14.026, 1.446, 22.708], [-12.251, 1.453, 24.556], [-10.445, 3.225, 24.582], [-8.624, 4.991, 24.572], [-10.596, -0.305, 24.558], [-8.784, 1.458, 24.568], [-6.973, 3.227, 24.557], [-8.967, -2.133, 24.563], [-7.155, -0.328, 24.579], [-5.306, 1.441, 24.56], [-10.523, 1.447, 26.397], [-8.708, 3.223, 26.397], [-12.339, -0.329, 26.397], [-8.872, -0.329, 26.397], [-7.056, 1.447, 26.397], [-10.687, -2.106, 26.397], [-12.175, 3.223, 26.397], [-10.36, 4.999, 26.397], [-13.99, 1.447, 26.397], [-12.257, 1.447, 28.178], [-10.442, 3.223, 28.178], [-8.626, 4.999, 28.178], [-10.605, -0.329, 28.178], [-8.79, 1.447, 28.178], [-6.974, 3.223, 28.178], [-8.953, -2.106, 28.178], [-7.138, -0.329, 28.178], [-5.323, 1.447, 28.178]]}, "run_times": ["search of a film's placings with PET-MAD (100 atoms): 87 s on 16 vCPUs (Intel Xeon).", "r²SCAN+rVV10 relaxation of a slab, 5 runs (36 to 100 atoms): 39 to 816 s each on 16 vCPUs (AMD EPYC, Intel Xeon).", "r²SCAN+rVV10 levels of a slab (100 atoms): 78 s on 16 vCPUs (AMD EPYC)."]}